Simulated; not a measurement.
{"formula": "La3Ni2Ga4", "space_group": "C2/m", "property": "relaxed structure and formation energy", "method": {"name": "r²SCAN", "program": "dft", "known_error": "On alloys and other crystals with few anions or none in our tests, it missed measured formation enthalpies by 0.05 eV per atom and volumes by 1.5% on average. Its competing phases and elements may have used any of our builds. Put on one zero, their energies agreed within 0.13 meV per atom in nine of ten, but about one magnetic run in fifty ended in another state."}, "notes": ["A learned potential took the relaxation's first steps, and DFT finished it. No distortion of lower symmetry was looked for, except any that an order of spins or orbitals brings, so the crystal may be unstable against one.", "The hull is built from a list of measured and predicted phases of these elements, in the same method. Most of those were relaxed by a learned potential and then loosely by DFT, which in a few left the potential's cell as it was.", "In our tests the cohesive energies of 22 transition metals missed by 0.4 eV per atom on average, and a compound carries its elements' errors in proportion.", "The states at the Fermi level are averaged over about 0.1 eV.", "A label such as La1 counts that element's sites, in the structure's order.", "The formation energy is relative to double hcp La, ferromagnetic fcc Ni and α-Ga.", "Our list of phases has no other structure of this formula, so none was compared."], "structure": {"cell": {"a": 11.07, "b": 4.338, "c": 8.603, "beta": 109.8}, "sites": [["La", "2a", 0, 0, 0], ["La", "4i", 0.3207, 0, 0.3599], ["Ni", "4i", 0.3977, 0, 0.7313], ["Ga", "4i", 0.0246, 0, 0.3565], ["Ga", "4i", 0.2604, 0, 0.9159]], "relaxed_in": "r²SCAN", "before_relaxation": {"source": "a calculated one from the Alexandria database", "space_group": "C2/m", "cell": {"a": 11.089, "b": 4.361, "c": 8.676, "beta": 110.55}, "sites": [["La", "2a", 0, 0, 0], ["La", "4i", 0.3205, 0, 0.3595], ["Ni", "4i", 0.3976, 0, 0.7323], ["Ga", "4i", 0.024, 0, 0.3559], ["Ga", "4i", 0.2601, 0, 0.9157]]}}, "values": {"formation_energy_eV_per_atom": -0.618, "energy_above_hull_meV_per_atom": 65, "cohesive_energy_eV_per_atom": 4.22, "band_gap_eV": 0.0, "states_at_fermi_level_per_eV_per_atom": 0.42, "unenhanced_sommerfeld_coefficient_mJ_per_K2_per_mol_of_atoms": 0.98, "density_g_per_cm3": 6.95, "volume_Å3_per_atom": 21.6, "magnetic_order": "none", "dimensions_of_bonding": 3, "is_polar": false, "nearest_neighbours_Å": {"Ni–Ga": 2.54, "La–Ga": 2.99, "La–Ni": 3.02}, "neighbours": {"La1": "8 Ga (2 at 2.99, 2 at 3.20 and 4 at 3.31 Å), 4 Ni at 3.09 Å and 2 La at 3.84 Å", "La2": "4 Ni (1 at 3.02, 2 at 3.14 and 1 at 3.46 Å), 8 Ga at 3.11 to 3.65 Å and 4 La (1 at 3.84, 1 at 3.88 and 2 at 3.94 Å)", "Ni": "3 Ga at 2.54 Å and 6 La at 3.02 to 3.46 Å", "Ga1": "2 Ni at 2.54 Å, 2 Ga at 2.70 and 3.23 Å and 6 La at 2.99 to 3.28 Å", "Ga2": "1 Ni at 2.54 Å, 3 Ga (2 at 2.66 and 1 at 3.23 Å) and 6 La at 3.11 to 3.65 Å"}, "lowest_mixture_of_other_formulas": [{"formula": "LaNiGa", "space_group": "P2_1/c", "share_of_atoms": 0.667, "formation_energy_eV_per_atom": -0.615, "structure_is_from": "the Materials Project"}, {"formula": "LaGa2", "space_group": "P6/mmm", "share_of_atoms": 0.333, "formation_energy_eV_per_atom": -0.819, "structure_is_from": "the Materials Project"}], "energy_above_that_mixture_meV_per_atom": 65}, "notes_on_the_results": {"notes": ["The relaxed crystal is itself among the listed phases, one from Alexandria.", "No lower state came from starting with parallel or opposed spins."]}, "run_times": {"relaxation_and_ground_state": ["The learned potential PET-OMat, first guess at the structure, which DFT may not use (9 atoms): 9 s on 4 vCPUs (AMD EPYC).", "r²SCAN single point, 4 runs (9 atoms): from 15 s (192 k-points, light settings) to 18 s (60 k-points, spin-polarised) on 4 vCPUs (AMD EPYC), summing to 64 s.", "r²SCAN single point, 9 runs: from 9 s (9 atoms, 192 k-points, spin-polarised, light settings) to 25 s (18 atoms, 96 k-points, spin-polarised, light settings) on 16 vCPUs (AMD EPYC), summing to 2.2 min.", "r²SCAN relaxation (9 atoms, 240 k-points, 6 steps): 15 s on 16 vCPUs (AMD EPYC).", "r²SCAN single point with band energies (9 atoms, 240 k-points, bands at 314 k-points): 20 s on 16 vCPUs (AMD EPYC).", "Together these used 50 vCPU-minutes."]}}